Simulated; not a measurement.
{"formula": "Zr2CuAu3Al2", "space_group": "P3m1", "property": "optical response and colour of a metal", "method": {"name": "r²SCAN", "program": "dft", "known_error": "In our tests on 21 metals, its reflectance near 633 nm missed the measured one by 4 percentage points in the median, but by 19 to 28 in copper, TiN and AuAl₂, and in an earlier test by 38 in VN."}, "notes": ["The spectrum is that of independent particles, without local fields or spin–orbit coupling. The free electrons' damping isn't calculated, but taken as 0.1 eV. The transitions between bands are smeared by 0.1 eV, and their lifetimes, which would smooth peaks and dips, are left out.", "A reflectance is a flat surface's at normal incidence, and the colour is that of its mirror reflection in daylight. They and ε are means over polarisations. The film is free-standing and has that mean ε, and the sunlight is AM1.5G. The sphere is far smaller than the wavelength, and a value for a range is a mean over photon energy. The dip is the lowest clear local minimum from 390 to 750 nm, and its place is only rough.", "r²SCAN puts the filled d bands of Au too high, so any transitions from them begin too low, in a true metal by some tenths of an eV.", "The lowest plasmon is taken as the first energy at which ε₁ rises through zero with an ε₂ under 2, or under 5 if that zero is sharp. The strongest peak of energy loss can lie far higher. Over 8 eV ε₁ often grazes zero, so the plasmon can be many eV wide, and another zero could have counted. Its energy hasn't been tested against measurement."], "values": {"unscreened_plasma_energy_of_free_electrons_eV": 3.2, "least_unscreened_plasma_energy_over_polarisations_eV": 2.39, "polarisation_of_plasmon_and_onset": "across c", "lowest_plasmon_eV": 13.85, "interband_onset_eV": null, "reflectance_percent": {"450 nm": 49, "550 nm": 49, "633 nm": 49, "650 nm": 49}, "permittivity_at_633_nm": {"ε1": 8.9, "ε2": 21}, "dip_in_reflectance": {"wavelength_nm": 690, "reflectance_percent": 48}, "interband_ε2": {"0.5 eV": 39, "0.75 eV": 18, "1 eV": 18, "1.25 eV": 23, "1.5 eV": 23, "2 eV": 21, "3 eV": 17, "5 eV": 13}, "colour_CIELAB": {"L*": 76, "a*": 0, "b*": 0, "C*": 0}, "sunlight_absorbed_by_an_opaque_piece_percent": 49, "daylight_through_a_10_nm_film_percent": 22, "width_of_hyperbolic_range_eV": 0.0, "absorption_of_a_small_sphere_in_water_um2_per_um3": {"400 to 700 nm": 12, "700 to 1350 nm": 4.7}, "mean_interband_ε2_from_800_to_2500_nm": 22}, "structure": {"cell": {"a": 4.371, "c": 8.566}, "sites": [["Zr", "1a", 0, 0, 0], ["Zr", "1b", "1/3", "2/3", 0.4883], ["Cu", "1a", 0, 0, 0.3305], ["Au", "1a", 0, 0, 0.6442], ["Au", "1b", "1/3", "2/3", 0.1634], ["Au", "1b", "1/3", "2/3", 0.8343], ["Al", "1c", "2/3", "1/3", 0.263], ["Al", "1c", "2/3", "1/3", 0.7408]], "relaxed_in": "r²SCAN", "starting_structure": "a calculated one from the Open Quantum Materials Database"}, "ground_state": {"method": "r²SCAN", "program": "dft", "energy_above_hull_meV_per_atom": 24, "magnetic_order": "none"}, "notes_on_the_results": {"notes": ["The free electrons' plasma energy is 3.20 eV (3.5 across c and 2.4 along c). The plasmon is given for light polarised across c, where the crystal conducts best. That polarisation's ε₁ first rises through zero at 0.71 eV, but with an ε₂ of 19 that is too damped to count as a plasmon. The lowest zero that is sharp, or has little loss, is the plasmon at 13.85 eV.", "Up to 8 eV, the mean ε₂ of the transitions between bands has local peaks of 41 at 0.4 eV, 24 at 1.4 eV and 13 at 5.0 eV. For light polarised across c, the ε₂ of the transitions between bands is already over 1 at 0.3 eV, the lowest energy that is looked at, so no onset is given. A clear window, in which it stays under 1 just above the plasmon, is looked for only where the plasmon lies under 5 eV.", "At 633 nm, depending on the polarisation, it reflects 47% across c and 54% along c, a contrast of 7 points.", "The absorption of a small sphere of it in water has no strong, clear peak between 0.5 and 5 eV, but rises to 40 μm² per μm³ by 5 eV. The sphere's plasmon needs ε₁ near −3.5 and a small ε₂.", "From 3.48 eV to 4.29 eV, ε₁ is negative for one polarisation and positive for another, and that is the widest of several such stretches. But to count as hyperbolic it has to be larger in size than ε₂ in both, and no such range is 0.05 eV wide. Within that stretch it comes nearest at 3.96 eV, where ε is 3.1 + 9.7i across c and −2.3 + 6.9i along c."]}, "run_times": {"this_property": ["r²SCAN single point with independent-particle optics (8 atoms, 500 k-points, 107 bands, k·p interpolation between the k-points): 75 s on 4 vCPUs (AMD EPYC)."]}}